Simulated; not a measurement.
{"formula": "Zr6In5Ga", "space_group": "Immm", "property": "orbital make-up of the electronic states", "method": {"name": "r²SCAN, with Löwdin's projections of the states", "program": "our DFT code", "known_error": "In our tests on 61 crystals, our DFT code and VASP agreed within 0.05 eV on a centre and 1 point on a share nine times in ten, but another choice of orbitals often changes a share by 10 to 60% of itself, and typically moves a centre by 0.1 eV, or by 0.3 for an early metal's d and 0.7 for a metal's p."}, "notes": ["Our DFT code projects the states on free atoms' orbitals, made orthogonal by Löwdin's method, and our own script averages over energy, so counts and shares are approximate.", "A shell's centre is the mean energy of the middle 80% of its filled states, over all its element's atoms, and its marks are the means around their 10% and 90% points. Its count includes its share of the bonds, so a formally empty shell has one too.", "Energies are from the Fermi level, and states are counted down to −17 eV. A shell may have gaps between its marks, so its centre is a mean and needn't be a level. Weight in a distant band can pull a mark far out, and the centre too.", "Densities of states are of both spins, and are converged to about 5%, except beside narrow peaks and in dips. Those at the Fermi level are averaged over about 0.1 eV, so beside a steep edge they take in its tail.", "The rest of the states lies in shells that aren't named, such as most elements' outer s, or in no orbital, as between the atoms. Most metals' empty p shells aren't projected on, so their neighbours' counts and shares take in part of that weight.", "These states are calculated without spin–orbit coupling, which would split In 5p."], "values": {"filled_shells": {"Zr 4d": {"electrons_per_atom": 3.1, "centre_eV": -1.6, "lower_mark_eV": -4.8, "upper_mark_eV": -0.3}, "In 5s": {"electrons_per_atom": 1.1, "centre_eV": -6.18, "lower_mark_eV": -8.3, "upper_mark_eV": -3.0}, "In 5p": {"electrons_per_atom": 2.3, "centre_eV": -2.8, "lower_mark_eV": -6.7, "upper_mark_eV": -0.9}, "Ga 4s": {"electrons_per_atom": 1.1, "centre_eV": -6.58, "lower_mark_eV": -8.3, "upper_mark_eV": -3.4}, "Ga 4p": {"electrons_per_atom": 2.3, "centre_eV": -2.59, "lower_mark_eV": -6.0, "upper_mark_eV": -0.9}}, "states_at_the_fermi_level_per_eV_per_atom": 0.55, "mean_states_per_eV_per_atom_in_ranges_from_the_fermi_level": {"−1.5 to 0 eV": 0.73, "−0.3 to 0 eV": 0.66, "0 to 0.3 eV": 0.48, "0 to 1.5 eV": 0.54}, "shares_at_the_fermi_level_percent": {"Zr 4d": 78, "In 5p": 12, "Ga 4p": 3, "In 5s": 2, "the rest": 5}, "states_at_the_fermi_level_per_eV_per_atom_of_its_element": {"Zr 4d": 0.86, "In 5s": 0.025, "In 5p": 0.16, "Ga 4s": 0.018, "Ga 4p": 0.18}}, "structure": {"cell": {"a": 4.424, "b": 8.745, "c": 13.274}, "sites": [["Zr", "4g", 0, 0.2697, 0], ["Zr", "8l", 0, 0.2407, 0.3354], ["In", "2b", 0, 0.5, 0.5], ["In", "4i", 0, 0, 0.1605], ["In", "4j", 0.5, 0, 0.3272], ["Ga", "2c", 0.5, 0.5, 0]], "relaxed_in": "r²SCAN", "starting_structure": "a calculated one from the Alexandria database"}, "ground_state": {"method": "r²SCAN", "program": "our DFT code", "energy_above_hull_meV_per_atom": 33, "magnetic_order": "none"}, "notes_on_the_results": {"notes": ["Within 1.5 eV of the Fermi level the density of states, per eV and atom and averaged over about 0.1 eV, is highest (0.93) at −0.60 eV. It stays above half of that from −2.98 to +0.18 eV, which reaches beyond those 1.5 eV. Within 1.5 eV of the Fermi level it is lowest (0.43) at +0.65 eV."]}, "run_times": {"this_property": ["Our DFT code, r²SCAN single point with density of states (12 atoms, 9×9×9 k-mesh, 17×17×17 k-mesh for the density of states): 95 s on 16 vCPUs (AMD EPYC)."]}}